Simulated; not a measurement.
{"formula": "C20H18F4N2NiO6", "space_group": "P-1", "property": "refractive index and optical absorption", "method": {"name": "r²SCAN+rVV10 by independent particles, moved to HSE06's gap, without excitons, local fields, phonons or spin–orbit coupling", "program": "dft", "known_error": "We have no test on magnets, and in our tests on 54 other crystals with direct gaps over 1.2 eV, it missed the refractive index measured below the gap by 3% on average."}, "notes": ["In a magnet one shift for all transitions is crude, and those within an ion's own shell, which colour many such crystals, are missing. Local fields would lower the index and the absorption most for light polarised perpendicular to its chains.", "The onsets share the error of HSE06's gap. In our tests on 44 magnetic insulators of 3d metals, HSE06 missed the measured gap, mostly an edge of absorption, by 0.7 eV on average, and was usually too wide.", "Coordinates of k are in the reciprocal axes of the conventional cell.", "The remaining notes are on the crystal's structure and ground state.", "Without a U, the gap in r²SCAN+rVV10 of a compound with moments on an open d shell can be several times too narrow.", "r²SCAN+rVV10 can choose the wrong magnetic order, or give one to a crystal that really has none."], "caution": "The crystal's structure or ground state is in some doubt; see the notes after the results.", "values": {"refractive_index_at_long_wavelengths": 1.66, "electronic_permittivity": 2.75, "refractive_index_at_589_nm": 1.68, "refractive_index_at_589_nm_by_polarisation": {"at 43° from a": 1.53, "at 44° from c": 1.73, "at 43° from b": 1.78}, "birefringence_at_long_wavelengths": 0.234, "birefringence_at_589_nm": 0.255, "abbe_number": 34, "onset_of_direct_absorption_at_1_per_μm_eV": 4.92, "onset_above_band_gap_eV": 0.29, "onset_of_direct_absorption_at_10_per_μm_eV": 5.61, "direct_absorption_at_589_nm_per_μm": 0, "efficiency_of_an_ideal_solar_cell_0.5_μm_thick_by_direct_absorption_percent": 0.0}, "structure": {"cell": {"a": 7.04, "b": 9.173, "c": 9.312, "alpha": 103.7, "beta": 100.35, "gamma": 115.22}, "sites": [["N", "2i", 0.1207, 0.1978, 0.9066], ["H", "2i", 0.0848, 0.3703, 0.0708], ["H", "2i", 0.1701, 0.0467, 0.7318], ["H", "2i", 0.2577, 0.6127, 0.9802], ["H", "2i", 0.3422, 0.167, 0.2233], ["H", "2i", 0.3481, 0.8718, 0.0381], ["H", "2i", 0.3403, 0.9183, 0.2337], ["H", "2i", 0.3356, 0.273, 0.6198], ["H", "2i", 0.3883, 0.565, 0.7477], ["H", "2i", 0.4146, 0.9584, 0.8088], ["Ni", "1a", 0, 0, 0], ["C", "2i", 0.056, 0.3892, 0.4054], ["C", "2i", 0.0911, 0.6699, 0.5141], ["C", "2i", 0.1201, 0.2723, 0.3062], ["C", "2i", 0.1449, 0.5613, 0.4209], ["C", "2i", 0.1443, 0.3539, 0.9723], ["C", "2i", 0.1909, 0.1734, 0.7827], ["C", "2i", 0.2395, 0.4889, 0.9197], ["C", "2i", 0.2852, 0.3006, 0.7215], ["C", "2i", 0.3121, 0.4625, 0.7919], ["C", "2i", 0.4048, 0.9737, 0.1496], ["O", "2i", 0.0271, 0.8344, 0.8222], ["O", "2i", 0.3083, 0.2919, 0.3586], ["O", "2i", 0.3274, 0.0887, 0.122], ["F", "2i", 0.1771, 0.8338, 0.5202], ["F", "2i", 0.2789, 0.6238, 0.3396]], "relaxed_in": "r²SCAN+rVV10", "starting_structure": "a measured one from the Crystallography Open Database"}, "ground_state": {"method": "r²SCAN+rVV10", "program": "dft", "energy_above_hull_meV_per_atom": 294, "magnetic_order": "ferromagnetic", "kind_of_order_is_decided_in_this_method": false}, "notes_on_the_results": {"notes": ["Every transition is moved up by 1.55 eV, which makes the least direct gap 4.67 eV, as in HSE06. The band gap in HSE06 is 4.63 eV, and without phonons nothing is absorbed between the two.", "The transition across r²SCAN+rVV10's least direct gap, at the zone-boundary point k = (−0.5, 0.5, 0.5), is weak: its Kane energy 2|p|²/m is 0.03 eV, as a mean over polarisations. The first transition at that point whose mean Kane energy is 1 eV or more lies 1.43 eV higher.", "Some polarisation reaches 1 per μm at 4.74 eV, and at 4.97 eV all of them do, a spread of 0.23 eV. The first polarisation lies at 43° from c and the last at 47° from a, 35° apart. In between, the strongest absorption falls back to 0.73 per μm, at 4.82 eV.", "Up to 12 eV, the mean ε₂, smoothed by 0.1 eV, has peaks of 3.1 at 6.3 eV, 5.1 at 7.0 eV, 1.7 at 8.5 eV and 0.97 at 10.5 eV.", "The remaining notes are on the crystal's structure and ground state.", "The crystal's relaxation moved far from the starting structure.", "Its volume ends 7% smaller and its cell's a ends 11% shorter than in the measured structure from which it began. The calculation leaves out thermal and zero-point expansion.", "The magnetic order is undecided, since the lowest states are too close to rank with confidence. The spins lie 7.0 Å or more apart and hardly couple, so they would be paramagnetic at all but the lowest temperatures."]}, "run_times": {"this_property": ["HSE06 single point with band energies (51 atoms, 12 k-points, bands at 7 k-points, spin-polarised): 73 s on 16 vCPUs (AMD EPYC).", "r²SCAN+rVV10 single point with independent-particle optics, 2 runs (51 atoms, 96 k-points, spin-polarised): 2.5 min (1 k-point for the optics, 77 empty bands) and 36 min (127 empty bands, k·p interpolation between the k-points) on 16 vCPUs (AMD EPYC).", "Together these used 11 vCPU-hours."]}}